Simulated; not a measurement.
{"formula": "C7H2BrF4NO", "space_group": "P-1", "property": "spin–orbit splittings at the band edges", "method": {"name": "r²SCAN with spin–orbit coupling", "program": "dft", "known_error": "In our tests on 11 semiconductors with no atom heavier than tellurium, r²SCAN's split-off energies were typically 5% under the measured ones (in Carrier and Wei, arXiv:cond-mat/0403409), while its gaps are usually too narrow, and its spin splittings have had only one test against measurement (Sakano et al., arXiv:1205.3005)."}, "notes": ["The bands, and so the gap, were made self-consistent with spin–orbit coupling, with no atom moved.", "The crystal has an inversion, which with time reversal keeps every level twofold, so no band's spins are split.", "Coordinates of k are in the reciprocal axes of the conventional cell.", "The remaining notes are on the crystal's structure and ground state.", "In a crystal of molecules, the gap in r²SCAN+rVV10 was typically 35 to 45% narrower than by G₀W₀ in our tests."], "values": {"r²SCAN_gap_without_the_coupling_eV": 2.92, "r²SCAN_gap_with_the_coupling_eV": 2.92, "valence_top_at": "near k = (0.48, 0.08, 0.5)", "conduction_bottom_at": "near k = (0, 0.08, 0.33)", "valence_spin_splitting_meV": 0, "valence_spin_splitting_coefficient_α_eV_Å": 0, "conduction_spin_splitting_meV": 0, "conduction_spin_splitting_coefficient_α_eV_Å": 0}, "structure": {"cell": {"a": 4.198, "b": 5.9, "c": 15.21, "alpha": 81.23, "beta": 83.19, "gamma": 86.78}, "sites": [["C", "2i", 0.0266, 0.4114, 0.319], ["C", "2i", 0.0289, 0.7289, 0.1962], ["C", "2i", 0.1123, 0.2956, 0.4045], ["C", "2i", 0.1165, 0.6315, 0.2789], ["C", "2i", 0.1525, 0.3895, 0.8512], ["C", "2i", 0.1614, 0.7021, 0.7293], ["C", "2i", 0.248, 0.6071, 0.8124], ["H", "2i", 0.0148, 0.1276, 0.4292], ["H", "2i", 0.4895, 0.3458, 0.5542], ["O", "2i", 0.3502, 0.2495, 0.5285], ["N", "2i", 0.2978, 0.3858, 0.4495], ["Br", "2i", 0.2696, 0.2579, 0.9626], ["F", "2i", 0.1225, 0.9394, 0.1626], ["F", "2i", 0.2643, 0.9102, 0.6947], ["F", "2i", 0.2946, 0.7559, 0.3192], ["F", "2i", 0.4282, 0.7264, 0.8537]], "relaxed_in": "r²SCAN+rVV10", "starting_structure": "a measured one from the Crystallography Open Database"}, "ground_state": {"method": "r²SCAN+rVV10", "program": "dft", "energy_above_hull_meV_per_atom": 397, "magnetic_order": "none"}, "notes_on_the_results": {"notes": ["Without the coupling, neither edge is a threefold level that lies clear of the other bands, so no split-off energy is given."]}, "run_times": {"this_property": ["r²SCAN single point, 2 runs (32 atoms): 7 s (32 k-points) and 16 s (120 k-points) on 16 vCPUs (AMD EPYC).", "r²SCAN single point with band energies, 2 runs (32 atoms, 32 k-points): 11 s (bands at 53 k-points) and 14 s (bands at 102 k-points) on 16 vCPUs (AMD EPYC).", "r²SCAN+SOC single point with band energies (32 atoms, 32 k-points, with a search for the band edges over many further k-points): 20 s on 16 vCPUs (AMD EPYC).", "Together these used 18 vCPU-minutes."]}}